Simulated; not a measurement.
{"formula": "Hf2Zr3TaN6", "space_group": "C2/m", "property": "plasma frequency and Fermi velocity", "method": {"name": "r²SCAN", "program": "The DFT code and BoltzTraP2 26.3.1", "known_error": "In our tests on 28 metals, its plasma frequencies missed the measured ones by 13% in the median and were mostly too high, most of all in the magnets Fe and FeSn, at 1.7 and 2.6 times the measured."}, "notes": ["BoltzTraP2 interpolated the bands from 9462 irreducible k-points. The sums over the Fermi surface are at 300 K, without spin–orbit coupling. The plasma frequency is Drude's, unscreened. All electrons are taken to have one mean free path λ, which isn't calculated. Correlations that make electrons heavier are left out."], "structure": {"cell": {"a": 5.545, "b": 9.614, "c": 5.554, "beta": 109.39}, "sites": [["Hf", "4g", 0, 0.1659, 0], ["Zr", "2c", 0, 0, 0.5], ["Zr", "4h", 0, 0.3356, 0.5], ["Ta", "2b", 0, 0.5, 0], ["N", "4i", 0.2458, 0, 0.2396], ["N", "8j", 0.2464, 0.3326, 0.2391]], "relaxed_in": "r²SCAN", "starting_structure": "a calculated one from the Alexandria database"}, "values": {"plasma_frequency_eV": 7.56, "rms_fermi_velocity_1e5_m_per_s": 8.63, "resistivity_times_mean_free_path_1e-16_ohm_m2": 7.8, "lowest_plasma_frequency_eV": 7.13, "highest_plasma_frequency_eV": 8.04, "resistivity_times_mean_free_path_along_best_axis_1e-16_ohm_m2": 7.03, "resistivity_times_mean_free_path_along_worst_axis_1e-16_ohm_m2": 8.59}, "ground_state": {"method": "r²SCAN", "program": "dft", "energy_above_hull_meV_per_atom": 92, "magnetic_order": "none"}, "notes_on_the_results": {"notes": ["The plasma frequency is 8.04 eV at 6° from the normal to the ab plane, 7.48 at 6° from a and 7.13 along b, with a root mean square of 7.56. On their own k-mesh, these sums have 0.34 states per eV and atom at the Fermi level.", "The resistivity times λ is 7.03 × 10⁻¹⁶ Ω m² at 2° from the normal to the ab plane, 7.93 at 2° from a and 8.59 along b, with a harmonic mean of 7.80."]}, "run_times": {"this_property": ["r²SCAN single point with band energies, 15 runs (12 atoms, 288 k-points): from 16 s (bands at 159 k-points) to 69 s (bands at 1,656 k-points) on 16 vCPUs (Intel Xeon), summing to 9.6 min.", "BoltzTraP2, band interpolation and Boltzmann transport, 3 runs (12 atoms, 6 bands): from 11 s (159 irreducible k-points) to 17 s (1,233 irreducible k-points) on 4 vCPUs (AMD EPYC), summing to 40 s.", "BoltzTraP2, band interpolation and Boltzmann transport, 2 runs (12 atoms, 6 bands): 41 s (3,312 irreducible k-points) and 4.2 min (9,462 irreducible k-points) on 32 vCPUs (AMD EPYC).", "Together these used 5.2 vCPU-hours."]}}